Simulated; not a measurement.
{"material": "amorphous Si₀.₈Al₀.₂O₁.₉ on monolayer MoTe₂", "family": "amorphous insulators on monolayer channels", "design": {"channel": "MoTe2", "host": "Si", "guest": "Al", "share": 0.2, "nitrogen": 0}, "what": "one periodic stack of amorphous Si₀.₈Al₀.₂O₁.₉ and monolayer MoTe₂, with two interfaces", "formula": "Al12Mo12H8O118Si48Te24", "method": "A stack is periodic, with one perfect trigonal prismatic sheet of 12 formula units between the two faces of a film of the insulator. The film was melted and quenched alone by the learned potential PET-MAD, with every mass set to 25 u, and four hydrogens on each face, which extra anions balance (two H₂O in an oxide). Restraints kept it within 21 Å, the anions apart, and each hydrogen on an anion near its face. That potential, with D3's dispersion, laid the sheet on the film and set the stack's height. Then r²SCAN+rVV10 relaxed its atoms for up to about eight steps at Γ, and r²SCAN at one other k-point lined up the sheet and the film's middle by the potentials at their atoms. The insulator's edges are medians over 6 cells of the glass alone, which PET-MAD quenched and r²SCAN relaxed. They are from PBE0 with 1/ε∞ of exact exchange, in one snapshot of PET-MAD's zero-point and 300 K vibrations. The sheet is cut from the 2H crystal, as r²SCAN+rVV10 relaxes that. Its edges are the free sheet's in HSE06, each moved as spin–orbit coupling moves r²SCAN's. The code is our DFT code, but for the crystal, the spin–orbit shifts and the glass's ε∞, which are VASP's.", "check_against_measurements": {"summary": "This method failed its check, against 20 barriers for holes by photoemission on MoS₂ and WS₂ of one or more layers. A change of insulator was 1.31 eV off (root mean square), where 0.5 was allowed and predicting no change gives 1.28. The values were 1.0 eV off, and the worst, one each of TiO₂ and ZnO, 2.5 eV. Three changes of channel on silica were 0.95 eV off, against 0.57. Six conduction edges by internal photoemission were from 0.4 eV too low to 1.4 eV too high. These figures are from before hydrogen was tethered to the anions in the melt. The channel's gap, which the barrier for electrons subtracts, is unchecked, as are the density, the permittivity and the bonds.", "properties": {}}, "caveats": ["The barriers rest on the dipoles of the film's faces, which the potential and the assumed amount of hydrogen set, and the standard errors leave that out. The potential feels no long-range field, and nothing keeps a film unpolarised. So a stack's barriers are for the film's middle, between faces whose own can differ by 2 eV. An insulator that is grown on a sheet may meet it quite differently, and its screening of the sheet's gap isn't included.", "A stack has a gap if r²SCAN gives it over 0.3 eV at its one k-point. The others are averaged in, and the mean is unsound if they are the majority.", "By our own rule, a cell is partly crystallised if its cations' strongest Bragg peak is over half a perfect crystal's. Glassy ones have 0.15 to 0.4 of it, and some lie between.", "The hybrid's gaps of these glasses can miss those of real films by about 2 eV either way. Silica's is 9.9 eV against a measured 8.9 (Afanas'ev and Stesmans, 2000).", "The quick quench leaves defects in some films, such as molecules of water, or silicon with under four anions."], "against_photoemission": "This very pair wasn't compared. In the check's SiO₂ on multilayer MoTe₂, the insulator's conduction edge over the channel's valence edge is 0.28 eV below one group's measured value. This design may miss by another amount.", "this_stack": {"electron_barrier_ev": 2.513, "hole_barrier_ev": 5.09, "r2scan_gap_at_one_k_point_ev": 1.529}, "mean_of_all_stacks": {"electron_barrier_ev": 2.164, "hole_barrier_ev": 5.44, "percent_with_a_gap": 100.0}, "partly_crystallised": false, "strongest_bragg_peak_of_the_cations": 0.172, "closest_pair_across_without_hydrogen": {"atoms": "Te–O", "angstrom": 3.27}, "hydrogens_on_no_anion": 0, "oxygens_with_two_or_more_hydrogens": 0, "silicons_with_under_four_anions": 0, "quench_ps": 13.8, "structure_from_learned_potential": {"lattice_angstrom": [[12.271, 0.0, 0.0], [-6.135, 10.627, 0.0], [0.0, 0.0, 29.678]], "sites_fractional": [["Mo", 0.1807, 0.6721, 0.0654], ["Te", 0.8466, 0.3382, 0.0058], ["Te", 0.8483, 0.3397, 0.1263], ["Mo", 0.3474, 0.0048, 0.066], ["Te", 0.0132, 0.6713, 0.0052], ["Te", 0.0148, 0.6721, 0.1269], ["Mo", 0.1816, 0.1716, 0.0657], ["Te", 0.8466, 0.8383, 0.0062], ["Te", 0.8482, 0.8382, 0.1275], ["Mo", 0.3479, 0.5048, 0.0653], ["Te", 0.0137, 0.1717, 0.0063], ["Te", 0.0167, 0.1719, 0.1265], ["Mo", 0.5143, 0.8385, 0.067], ["Te", 0.1808, 0.5046, 0.0048], ["Te", 0.1813, 0.5052, 0.1248], ["Mo", 0.5138, 0.338, 0.0661], ["Te", 0.1803, 0.0041, 0.0053], ["Te", 0.1804, 0.0043, 0.1262], ["Mo", 0.6806, 0.672, 0.0667], ["Te", 0.3479, 0.3379, 0.0049], ["Te", 0.3466, 0.3381, 0.1264], ["Mo", 0.8482, 0.005, 0.0672], ["Te", 0.5151, 0.673, 0.0057], ["Te", 0.5125, 0.6703, 0.127], ["Mo", 0.681, 0.1716, 0.0668], ["Te", 0.3489, 0.8393, 0.0058], ["Te", 0.3459, 0.8376, 0.1268], ["Mo", 0.8477, 0.506, 0.0662], ["Te", 0.5151, 0.1715, 0.0058], ["Te", 0.5129, 0.1709, 0.1269], ["Mo", 0.0137, 0.8379, 0.0661], ["Te", 0.6804, 0.5055, 0.0058], ["Te", 0.6803, 0.5049, 0.1267], ["Mo", 0.0142, 0.3383, 0.0657], ["Te", 0.6825, 0.0054, 0.0072], ["Te", 0.6815, 0.0052, 0.1279], ["Si", 0.8905, 0.6045, 0.491], ["O", 0.3593, 0.8307, 0.5496], ["Si", 0.306, 0.9778, 0.8468], ["O", 0.1946, 0.6582, 0.7912], ["Al", 0.7423, 0.145, 0.5932], ["O", 0.4865, 0.8784, 0.8272], ["Si", 0.0916, 0.5559, 0.5156], ["O", 0.3484, 0.5239, 0.278], ["O", 0.9181, 0.248, 0.4143], ["O", 0.1219, 0.3229, 0.4609], ["O", 0.2518, 0.0743, 0.8519], ["O", 0.6709, 0.7115, 0.4596], ["O", 0.3646, 0.2819, 0.4086], ["O", 0.764, 0.5589, 0.636], ["O", 0.0398, 0.0174, 0.3108], ["O", 0.2233, 0.2567, 0.8127], ["Si", 0.386, 0.5259, 0.6334], ["Si", 0.6383, 0.4351, 0.8017], ["Si", 0.7131, 0.0763, 0.8706], ["O", 0.1511, 0.0784, 0.2282], ["O", 0.644, 0.8927, 0.694], ["O", 0.6349, 0.5033, 0.2998], ["O", 0.029, 0.8112, 0.3387], ["Si", 0.9648, 0.1368, 0.6106], ["O", 0.2996, 0.4023, 0.6633], ["Al", 0.9306, 0.3296, 0.8662], ["O", 0.8056, 0.4726, 0.5177], ["O", 0.3697, 0.5192, 0.5777], ["O", 0.7027, 0.0346, 0.4315], ["Si", 0.8973, 0.5011, 0.794], ["O", 0.3389, 0.7211, 0.2473], ["O", 0.8702, 0.9676, 0.7243], ["O", 0.5689, 0.674, 0.3156], ["Al", 0.5115, 0.92, 0.5372], ["Si", 0.9221, 0.5221, 0.328], ["O", 0.628, 0.0076, 0.573], ["O", 0.9133, 0.3908, 0.3117], ["Si", 0.6582, 0.3954, 0.319], ["O", 0.9363, 0.1106, 0.5569], ["Si", 0.5652, 0.5857, 0.749], ["Al", 0.5927, 0.1795, 0.4836], ["O", 0.6039, 0.9695, 0.9015], ["O", 0.4766, 0.8545, 0.4115], ["O", 0.4009, 0.6469, 0.6569], ["Si", 0.346, 0.9471, 0.6541], ["Si", 0.2184, 0.6023, 0.3628], ["Si", 0.7376, 0.8407, 0.7087], ["Si", 0.4246, 0.5685, 0.3251], ["O", 0.2494, 0.821, 0.6263], ["O", 0.9596, 0.0888, 0.4685], ["O", 0.5723, 0.5181, 0.7966], ["O", 0.6592, 0.4001, 0.8541], ["Si", 0.0155, 0.2046, 0.4317], ["O", 0.5443, 0.4544, 0.5435], ["O", 0.7951, 0.8988, 0.5169], ["O", 0.055, 0.9347, 0.6987], ["O", 0.2615, 0.7599, 0.3737], ["O", 0.781, 0.4645, 0.3521], ["O", 0.2004, 0.0537, 0.766], ["O", 0.6873, 0.6268, 0.3799], ["O", 0.7706, 0.7819, 0.6665], ["O", 0.0309, 0.9704, 0.5299], ["O", 0.4119, 0.7916, 0.7313], ["Si", 0.0225, 0.995, 0.2582], ["O", 0.9201, 0.0398, 0.2427], ["O", 0.4542, 0.8648, 0.3175], ["Si", 0.1302, 0.5266, 0.7617], ["O", 0.353, 0.4859, 0.4439], ["Si", 0.394, 0.2045, 0.6258], ["O", 0.3638, 0.2379, 0.5759], ["Si", 0.3626, 0.8472, 0.2737], ["O", 0.1987, 0.543, 0.7159], ["Si", 0.1626, 0.9371, 0.7304], ["O", 0.9566, 0.0194, 0.639], ["O", 0.3846, 0.7448, 0.9023], ["O", 0.0166, 0.2435, 0.8497], ["Si", 0.6643, 0.7817, 0.5039], ["O", 0.5893, 0.5099, 0.7103], ["O", 0.5224, 0.236, 0.5167], ["Si", 0.4066, 0.3888, 0.4478], ["O", 0.781, 0.5142, 0.7783], ["O", 0.0446, 0.6048, 0.3592], ["O", 0.0275, 0.0412, 0.8238], ["O", 0.81, 0.6003, 0.4469], ["O", 0.8583, 0.1649, 0.6291], ["O", 0.0256, 0.6126, 0.4815], ["O", 0.8046, 0.16, 0.2802], ["O", 0.2331, 0.8317, 0.2925], ["O", 0.3589, 0.3081, 0.4933], ["O", 0.5679, 0.841, 0.4929], ["O", 0.7068, 0.1952, 0.356], ["O", 0.591, 0.2916, 0.7823], ["Si", 0.2125, 0.4682, 0.45], ["O", 0.9881, 0.6253, 0.8241], ["Si", 0.5153, 0.5522, 0.5684], ["O", 0.4803, 0.9577, 0.666], ["Si", 0.8306, 0.356, 0.5266], ["O", 0.6812, 0.3011, 0.2865], ["O", 0.9749, 0.2715, 0.2192], ["O", 0.9819, 0.8467, 0.2498], ["O", 0.2489, 0.4302, 0.8717], ["O", 0.5257, 0.3133, 0.6439], ["O", 0.9569, 0.0478, 0.9073], ["O", 0.2796, 0.954, 0.701], ["O", 0.2083, 0.5555, 0.4902], ["O", 0.8022, 0.032, 0.8452], ["Al", 0.6143, 0.4721, 0.6572], ["Si", 0.2264, 0.7868, 0.5727], ["O", 0.1601, 0.5008, 0.2238], ["O", 0.8011, 0.2091, 0.8941], ["O", 0.6012, 0.6902, 0.5467], ["Al", 0.7626, 0.1963, 0.4219], ["O", 0.1647, 0.5084, 0.4048], ["O", 0.1904, 0.8363, 0.8423], ["O", 0.1555, 0.8556, 0.5501], ["O", 0.9602, 0.8088, 0.6008], ["Si", 0.4125, 0.8787, 0.3678], ["O", 0.8477, 0.3649, 0.8239], ["O", 0.432, 0.4529, 0.3483], ["O", 0.4244, 0.0153, 0.3706], ["O", 0.6752, 0.7369, 0.7488], ["O", 0.0461, 0.4603, 0.8925], ["O", 0.5594, 0.4697, 0.445], ["O", 0.3906, 0.9677, 0.8879], ["Al", 0.5507, 0.1658, 0.3724], ["Si", 0.5275, 0.9098, 0.7086], ["Si", 0.6754, 0.6381, 0.3264], ["O", 0.1069, 0.8078, 0.76], ["O", 0.0518, 0.2385, 0.2976], ["Si", 0.9396, 0.7588, 0.2952], ["O", 0.3854, 0.0688, 0.6229], ["O", 0.4301, 0.5745, 0.7478], ["Si", 0.5171, 0.0011, 0.7968], ["Si", 0.7805, 0.258, 0.3081], ["Si", 0.1693, 0.3456, 0.8294], ["Si", 0.9392, 0.1735, 0.2624], ["Si", 0.4482, 0.3045, 0.5326], ["Si", 0.9499, 0.084, 0.8555], ["Al", 0.6726, 0.2781, 0.8284], ["Si", 0.388, 0.3071, 0.3555], ["O", 0.8036, 0.7432, 0.3055], ["O", 0.363, 0.6242, 0.3594], ["O", 0.5786, 0.0199, 0.7488], ["O", 0.9824, 0.4874, 0.7555], ["O", 0.916, 0.7269, 0.5189], ["O", 0.522, 0.0098, 0.4861], ["Si", 0.6835, 0.6019, 0.4331], ["O", 0.6358, 0.1149, 0.8312], ["O", 0.5232, 0.2901, 0.347], ["O", 0.1089, 0.2495, 0.6174], ["O", 0.925, 0.6163, 0.2875], ["Al", 0.839, 0.7167, 0.6354], ["O", 0.7612, 0.2807, 0.571], ["O", 0.079, 0.1748, 0.3903], ["Al", 0.109, 0.1645, 0.3346], ["O", 0.1787, 0.5694, 0.3099], ["Si", 0.2542, 0.5756, 0.2637], ["Si", 0.179, 0.1073, 0.812], ["Al", 0.3614, 0.6386, 0.714], ["O", 0.1334, 0.4176, 0.7931], ["O", 0.1383, 0.6366, 0.5619], ["O", 0.3981, 0.0218, 0.8027], ["O", 0.2724, 0.1808, 0.6556], ["Si", 0.4606, 0.884, 0.8811], ["Si", 0.017, 0.8415, 0.5511], ["Si", 0.1947, 0.2543, 0.6599], ["Si", 0.9932, 0.0249, 0.6919], ["Al", 0.1387, 0.766, 0.3396], ["O", 0.4333, 0.9668, 0.2397], ["Si", 0.1217, 0.7343, 0.8027], ["O", 0.0957, 0.1753, 0.7014], ["O", 0.9817, 0.4121, 0.5267], ["O", 0.7617, 0.2509, 0.4853], ["O", 0.6112, 0.2054, 0.4258], ["O", 0.5335, 0.5436, 0.6242], ["Si", 0.9363, 0.0211, 0.5164], ["O", 0.2733, 0.2177, 0.3252], ["Si", 0.5715, 0.9362, 0.451], ["H", 0.3921, 0.0159, 0.2374], ["H", 0.9052, 0.2748, 0.2057], ["H", 0.0927, 0.4124, 0.2263], ["H", 0.2098, 0.1562, 0.2426], ["H", 0.0297, 0.0442, 0.9173], ["H", 0.201, 0.4623, 0.8877], ["H", 0.3861, 0.679, 0.8849], ["H", 0.0487, 0.5394, 0.8885]]}, "structure_after_r2scan": {"lattice_angstrom": [[12.271, 0.0, 0.0], [-6.135, 10.627, 0.0], [0.0, 0.0, 29.678]], "sites_fractional": [["Mo", 0.278, 0.7411, 0.0646], ["Te", 0.9469, 0.4098, 0.005], ["Te", 0.9465, 0.4108, 0.1243], ["Mo", 0.4481, 0.0789, 0.0645], ["Te", 0.1138, 0.7427, 0.0035], ["Te", 0.114, 0.7429, 0.1262], ["Mo", 0.2804, 0.2426, 0.0647], ["Te", 0.9481, 0.9099, 0.0053], ["Te", 0.9473, 0.9094, 0.1249], ["Mo", 0.4489, 0.578, 0.0641], ["Te", 0.1156, 0.2451, 0.0042], ["Te", 0.1166, 0.2444, 0.1259], ["Mo", 0.6145, 0.9082, 0.0646], ["Te", 0.2799, 0.5753, 0.0041], ["Te", 0.2831, 0.5775, 0.1252], ["Mo", 0.6153, 0.4093, 0.0643], ["Te", 0.2806, 0.0766, 0.0038], ["Te", 0.2814, 0.0765, 0.1254], ["Mo", 0.7783, 0.7419, 0.0644], ["Te", 0.4476, 0.4094, 0.004], ["Te", 0.4484, 0.4105, 0.1248], ["Mo", 0.9494, 0.0792, 0.065], ["Te", 0.6139, 0.7435, 0.0031], ["Te", 0.6138, 0.7425, 0.1257], ["Mo", 0.7778, 0.2417, 0.0645], ["Te", 0.4463, 0.9097, 0.0054], ["Te", 0.4465, 0.9093, 0.1246], ["Mo", 0.9475, 0.5793, 0.0647], ["Te", 0.6139, 0.243, 0.0031], ["Te", 0.6136, 0.2434, 0.1256], ["Mo", 0.1159, 0.909, 0.0648], ["Te", 0.7806, 0.5766, 0.0036], ["Te", 0.78, 0.5769, 0.1254], ["Mo", 0.1157, 0.4099, 0.0652], ["Te", 0.7812, 0.0763, 0.0046], ["Te", 0.7796, 0.0755, 0.125], ["Si", 0.8695, 0.5881, 0.4913], ["O", 0.3385, 0.8143, 0.5496], ["Si", 0.2944, 0.9764, 0.8469], ["O", 0.1794, 0.6517, 0.7913], ["Al", 0.7198, 0.131, 0.5944], ["O", 0.4742, 0.8766, 0.8292], ["Si", 0.0704, 0.5395, 0.516], ["O", 0.3227, 0.5034, 0.2781], ["O", 0.8958, 0.2289, 0.4147], ["O", 0.0997, 0.3041, 0.4616], ["O", 0.2391, 0.0716, 0.8512], ["O", 0.6491, 0.6959, 0.4594], ["O", 0.3446, 0.2651, 0.4092], ["O", 0.7421, 0.5448, 0.6351], ["O", 0.0236, 0.9977, 0.3114], ["O", 0.2045, 0.2489, 0.8101], ["Si", 0.3646, 0.512, 0.6329], ["Si", 0.6237, 0.429, 0.8027], ["Si", 0.7025, 0.0758, 0.8723], ["O", 0.126, 0.0515, 0.2269], ["O", 0.6251, 0.8815, 0.6938], ["O", 0.613, 0.4834, 0.3005], ["O", 0.0036, 0.7877, 0.3406], ["Si", 0.9446, 0.1218, 0.6097], ["O", 0.2774, 0.3891, 0.6629], ["Al", 0.9218, 0.332, 0.8672], ["O", 0.784, 0.4555, 0.5174], ["O", 0.3496, 0.5039, 0.5771], ["O", 0.6787, 0.0159, 0.4312], ["Si", 0.8834, 0.5, 0.7948], ["O", 0.3146, 0.7027, 0.2482], ["O", 0.85, 0.9538, 0.7238], ["O", 0.5442, 0.6537, 0.3158], ["Al", 0.4908, 0.9053, 0.5378], ["Si", 0.8999, 0.5012, 0.3291], ["O", 0.6069, 0.9942, 0.5735], ["O", 0.8907, 0.3699, 0.3131], ["Si", 0.6374, 0.3766, 0.3199], ["O", 0.9174, 0.0947, 0.5562], ["Si", 0.5449, 0.5722, 0.7484], ["Al", 0.5712, 0.1632, 0.4835], ["O", 0.5928, 0.9708, 0.9031], ["O", 0.4509, 0.8313, 0.4136], ["O", 0.3808, 0.6346, 0.6555], ["Si", 0.3265, 0.9345, 0.6547], ["Si", 0.1899, 0.5798, 0.3625], ["Si", 0.7173, 0.8279, 0.7084], ["Si", 0.3993, 0.5487, 0.3251], ["O", 0.2319, 0.8067, 0.627], ["O", 0.938, 0.0695, 0.4678], ["O", 0.5521, 0.5067, 0.7962], ["O", 0.6465, 0.3975, 0.8551], ["Si", 0.9946, 0.1869, 0.4315], ["O", 0.5244, 0.438, 0.5441], ["O", 0.775, 0.8815, 0.5175], ["O", 0.0356, 0.9228, 0.6985], ["O", 0.2371, 0.7388, 0.3751], ["O", 0.7592, 0.4451, 0.3536], ["O", 0.1791, 0.043, 0.7663], ["O", 0.6631, 0.6073, 0.3803], ["O", 0.7486, 0.7682, 0.6659], ["O", 0.0108, 0.9534, 0.5295], ["O", 0.3947, 0.7798, 0.7312], ["Si", 0.0014, 0.973, 0.2588], ["O", 0.8963, 0.0153, 0.2451], ["O", 0.4321, 0.8422, 0.3198], ["Si", 0.1128, 0.5214, 0.7611], ["O", 0.3307, 0.4682, 0.4441], ["Si", 0.3723, 0.1898, 0.6262], ["O", 0.3425, 0.2233, 0.5763], ["Si", 0.343, 0.829, 0.2757], ["O", 0.1796, 0.5381, 0.7148], ["Si", 0.1436, 0.9274, 0.7308], ["O", 0.9367, 0.0051, 0.6385], ["O", 0.3699, 0.7462, 0.9042], ["O", 0.0042, 0.2435, 0.8494], ["Si", 0.6438, 0.7655, 0.5041], ["O", 0.5711, 0.4965, 0.7102], ["O", 0.5013, 0.2192, 0.5172], ["Si", 0.3855, 0.3723, 0.448], ["O", 0.7661, 0.5126, 0.7795], ["O", 0.0238, 0.5836, 0.3603], ["O", 0.011, 0.0352, 0.8263], ["O", 0.7895, 0.5863, 0.4474], ["O", 0.8386, 0.1501, 0.6285], ["O", 0.0047, 0.5965, 0.4818], ["O", 0.783, 0.1397, 0.2806], ["O", 0.2127, 0.8132, 0.2943], ["O", 0.3381, 0.2924, 0.4939], ["O", 0.5481, 0.8256, 0.494], ["O", 0.6842, 0.1748, 0.3563], ["O", 0.5817, 0.2865, 0.784], ["Si", 0.1896, 0.4495, 0.4502], ["O", 0.9745, 0.6239, 0.8247], ["Si", 0.4951, 0.536, 0.5685], ["O", 0.4618, 0.948, 0.6671], ["Si", 0.8089, 0.3391, 0.5267], ["O", 0.6604, 0.283, 0.2872], ["O", 0.9556, 0.2473, 0.2191], ["O", 0.9593, 0.8241, 0.2513], ["O", 0.2414, 0.4281, 0.868], ["O", 0.5037, 0.2987, 0.6444], ["O", 0.9678, 0.0799, 0.9109], ["O", 0.2606, 0.9438, 0.7011], ["O", 0.1863, 0.5378, 0.4904], ["O", 0.7915, 0.0291, 0.8485], ["Al", 0.5936, 0.4574, 0.6572], ["Si", 0.2064, 0.7707, 0.5734], ["O", 0.1385, 0.4818, 0.222], ["O", 0.7878, 0.2126, 0.8934], ["O", 0.5815, 0.6736, 0.5469], ["Al", 0.7401, 0.1776, 0.4212], ["O", 0.1395, 0.4862, 0.405], ["O", 0.1802, 0.834, 0.8416], ["O", 0.1351, 0.8397, 0.5513], ["O", 0.9393, 0.7948, 0.6014], ["Si", 0.3881, 0.8564, 0.3695], ["O", 0.8371, 0.3664, 0.8252], ["O", 0.4099, 0.4347, 0.3486], ["O", 0.4023, 0.9942, 0.3727], ["O", 0.6545, 0.7236, 0.7481], ["O", 0.0448, 0.4625, 0.8899], ["O", 0.5385, 0.4534, 0.4462], ["O", 0.3786, 0.9687, 0.8884], ["Al", 0.5277, 0.1452, 0.3725], ["Si", 0.5098, 0.8997, 0.7094], ["Si", 0.6507, 0.6181, 0.3266], ["O", 0.0897, 0.7981, 0.7597], ["O", 0.0282, 0.2168, 0.2982], ["Si", 0.9161, 0.7376, 0.2966], ["O", 0.3637, 0.0542, 0.6226], ["O", 0.4098, 0.5604, 0.7453], ["Si", 0.5056, 0.9978, 0.7981], ["Si", 0.7584, 0.2374, 0.3082], ["Si", 0.1552, 0.3413, 0.8274], ["Si", 0.9168, 0.151, 0.2624], ["Si", 0.4275, 0.2884, 0.5329], ["Si", 0.9408, 0.0862, 0.8585], ["Al", 0.6633, 0.2759, 0.8309], ["Si", 0.367, 0.2893, 0.3559], ["O", 0.7803, 0.7229, 0.3066], ["O", 0.3356, 0.6021, 0.3593], ["O", 0.5625, 0.0091, 0.7495], ["O", 0.9661, 0.4862, 0.7554], ["O", 0.8953, 0.7092, 0.5202], ["O", 0.5008, 0.9934, 0.4865], ["Si", 0.6618, 0.5855, 0.4334], ["O", 0.6261, 0.1121, 0.8312], ["O", 0.502, 0.2718, 0.3478], ["O", 0.0886, 0.2349, 0.6167], ["O", 0.9025, 0.5953, 0.289], ["Al", 0.8165, 0.7023, 0.6351], ["O", 0.7405, 0.2666, 0.5717], ["O", 0.0599, 0.1591, 0.3903], ["Al", 0.0888, 0.1454, 0.3345], ["O", 0.1525, 0.548, 0.3092], ["Si", 0.2292, 0.5557, 0.2628], ["Si", 0.1609, 0.0999, 0.8124], ["Al", 0.3421, 0.6277, 0.7128], ["O", 0.116, 0.4104, 0.7909], ["O", 0.1171, 0.6207, 0.5623], ["O", 0.3871, 0.0199, 0.8027], ["O", 0.2512, 0.1672, 0.6558], ["Si", 0.4489, 0.8849, 0.8833], ["Si", 0.9965, 0.8252, 0.5517], ["Si", 0.1732, 0.2406, 0.6597], ["Si", 0.973, 0.0116, 0.6915], ["Al", 0.1164, 0.7469, 0.3405], ["O", 0.4256, 0.9565, 0.247], ["Si", 0.1088, 0.7295, 0.8033], ["O", 0.0737, 0.1624, 0.7009], ["O", 0.9602, 0.3959, 0.5272], ["O", 0.7399, 0.233, 0.486], ["O", 0.5899, 0.1883, 0.4259], ["O", 0.5118, 0.5279, 0.6244], ["Si", 0.916, 0.004, 0.5161], ["O", 0.2529, 0.1996, 0.3256], ["Si", 0.5486, 0.9182, 0.4515], ["H", 0.3864, 0.9723, 0.2217], ["H", 0.8902, 0.2395, 0.1993], ["H", 0.0718, 0.393, 0.2239], ["H", 0.1896, 0.1307, 0.2391], ["H", 0.9537, 0.0048, 0.9267], ["H", 0.1969, 0.4625, 0.8848], ["H", 0.3763, 0.6793, 0.8897], ["H", 0.0446, 0.54, 0.8946]]}, "definitions": "The barrier for holes is the channel's valence edge less the insulator's, and that for electrons is the insulator's conduction edge less the channel's. By our own rule, the glass's valence edge passes over one filled level for every 20 anions, which in oxides usually puts it 0.2 to 0.7 eV under the highest, and with nitrogen can put it further. Its conduction edge passes over up to as many empty levels that are spread over fewer than ten atoms.", "run_times": ["r²SCAN and HSE06 on the channel in our DFT code, 2 runs (3 to 12 atoms): 17 to 235 s each on 16 vCPUs (AMD EPYC, Intel Xeon).", "melt, quench and vibrations of the glass with PET-MAD, 6 runs (116 atoms): 2,184 to 2,346 s each on 4 vCPUs (AMD EPYC).", "r²SCAN relaxation of the glass in our DFT code, 6 runs (116 atoms): 107 to 225 s each on 16 vCPUs (AMD EPYC, Intel Xeon).", "levels of the glass in our DFT code, once with HSE06 and twice with dielectric-dependent PBE0, 6 runs (116 atoms): 189 to 423 s each on 16 vCPUs (AMD EPYC).", "melt and quench of the film with PET-MAD, 16 runs (186 atoms): 1,170 to 4,324 s each on 4 vCPUs (AMD EPYC, Intel Xeon).", "relaxation of the sheet on the film with PET-MAD and D3, 16 runs (222 atoms): 430 to 1,488 s each on 4 vCPUs (AMD EPYC, Intel Xeon).", "r²SCAN+rVV10 relaxation of the stack in our DFT code, 16 runs (222 atoms): 100 to 202 s each on 16 vCPUs (AMD EPYC, Intel Xeon)."]}